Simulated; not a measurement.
{"formula": "Fe6CoRu", "space_group": "R-3m", "property": "optical response and colour of a metal", "method": {"name": "r²SCAN", "program": "dft", "known_error": "In our tests on 21 metals, its reflectance near 633 nm missed the measured one by 4 percentage points in the median, but by 19 to 28 in copper, TiN and AuAl₂, and in an earlier test by 38 in VN."}, "notes": ["The spectrum is that of independent particles, without local fields or spin–orbit coupling. The free electrons' damping isn't calculated, but taken as 0.1 eV. The transitions between bands are smeared by 0.1 eV, and their lifetimes, which would smooth peaks and dips, are left out.", "A reflectance is a flat surface's at normal incidence, and the colour is that of its mirror reflection in daylight. They and ε are means over polarisations. The film is free-standing and has that mean ε, and the sunlight is AM1.5G. The sphere is far smaller than the wavelength, and a value for a range is a mean over photon energy. The dip is the lowest clear local minimum from 390 to 750 nm, and its place is only rough.", "These are the figures of the magnetic order that is given, and can change much with that order. The plasma energy and colour can be far off if the moments are false.", "The lowest plasmon is taken as the first energy at which ε₁ rises through zero with an ε₂ under 2, or under 5 if that zero is sharp. The strongest peak of energy loss can lie far higher. Over 8 eV ε₁ often grazes zero, so the plasmon can be many eV wide, and another zero could have counted. Its energy hasn't been tested against measurement.", "The remaining notes are on the crystal's structure and ground state.", "r²SCAN puts the magnetic metals Cr, Fe and Co too low in energy beside many of their compounds, so one that has been made can seem unstable, most of all where that element is among its competing phases.", "r²SCAN can give a metal moments that are too large, or that the real one lacks, and can choose the wrong order."], "caution": "The crystal's structure or ground state is in some doubt; see the notes after the results.", "structure": {"cell": {"a": 4.088, "c": 19.902}, "sites": [["Fe", "6c", 0, 0, 0.1225], ["Fe", "6c", 0, 0, 0.2499], ["Fe", "6c", 0, 0, 0.3727], ["Co", "3a", 0, 0, 0], ["Ru", "3b", 0, 0, 0.5]], "relaxed_in": "r²SCAN", "starting_structure": "a calculated one from the Alexandria database"}, "values": {"unscreened_plasma_energy_of_free_electrons_eV": 3.48, "least_unscreened_plasma_energy_over_polarisations_eV": 3.22, "polarisation_of_plasmon_and_onset": "across c", "lowest_plasmon_eV": 15.75, "interband_onset_eV": null, "reflectance_percent": {"450 nm": 52, "550 nm": 58, "633 nm": 61, "650 nm": 61}, "permittivity_at_633_nm": {"ε1": -4.9, "ε2": 24}, "dip_in_reflectance": {"wavelength_nm": 430, "reflectance_percent": 51}, "interband_ε2": {"0.5 eV": 99, "0.75 eV": 71, "1 eV": 58, "1.25 eV": 45, "1.5 eV": 34, "2 eV": 23, "3 eV": 17, "5 eV": 6.8}, "plasmonic_quality_−ε1/ε2_at_633_nm": 0.21, "colour_CIELAB": {"L*": 81, "a*": 0, "b*": 5, "C*": 5}, "sunlight_absorbed_by_an_opaque_piece_percent": 37, "daylight_through_a_10_nm_film_percent": 20, "width_of_hyperbolic_range_eV": 0.0, "absorption_of_a_small_sphere_in_water_um2_per_um3": {"400 to 700 nm": 13, "700 to 1350 nm": 3.7}, "mean_interband_ε2_from_800_to_2500_nm": 59}, "ground_state": {"method": "r²SCAN", "program": "dft", "energy_above_hull_meV_per_atom": 34, "magnetic_order": "ferromagnetic"}, "notes_on_the_results": {"notes": ["The free electrons' plasma energy is 3.48 eV (3.6 across c and 3.2 along c). The plasmon is given for light polarised across c, where the crystal conducts best. That polarisation's ε₁ first rises through zero at 0.51 eV, but with an ε₂ of 94 that is too damped to count as a plasmon. The lowest zero that is sharp, or has little loss, is the plasmon at 15.75 eV. By axis, the lowest plasmons are: none under 8 eV (a zero at 0.51 eV is too damped) across c and 7.60 eV (a zero at 0.31 eV is too damped) along c.", "For light polarised across c, the ε₂ of the transitions between bands is already over 1 at 0.3 eV, the lowest energy that is looked at, so no onset is given. A clear window, in which it stays under 1 just above the plasmon, is looked for only where the plasmon lies under 5 eV.", "The absorption of a small sphere of it in water has no strong, clear peak between 0.5 and 5 eV, but rises to 73 μm² per μm³ by 5 eV. The sphere's plasmon needs ε₁ near −3.5 and a small ε₂.", "From 2.86 eV to 3.26 eV, ε₁ is negative for one polarisation and positive for another, and that is the widest of several such stretches. But to count as hyperbolic it has to be larger in size than ε₂ in both, and no such range is 0.05 eV wide. Within that stretch it comes nearest at 2.96 eV, where ε is 0.44 + 17i across c and −1.1 + 17i along c.", "The remaining notes are on the crystal's structure and ground state.", "The ground state leaves out spin–orbit coupling, which is strong on Ru, and can change or remove the moments, and with them the order and any gap."]}, "run_times": {"this_property": ["r²SCAN single point with independent-particle optics (8 atoms, 864 k-points, 147 bands, k·p interpolation between the k-points, spin-polarised): 2.9 min on 4 vCPUs (AMD EPYC)."]}}